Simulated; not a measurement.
{"fragment": "W(CH3)3", "formula": "WC3H9", "face": "W(110)", "about": "Part of a network of reactions for the thermal atomic layer deposition of W on itself. The slab was cut from the crystal at rev-vdW-DF2's lattice (a = 3.172 Å), and is 6.7 Å thick, with its lowest 50% of atoms held. In rev-vdW-DF2's tests of this slab with Cl, CO and an adatom, a finer k-mesh than the energies' moved an energy of adsorption by up to 0.04 eV (2.1%), a wider cell (where the site was the same) by 0.010 eV (0.5%), and more held layers by 0.02 eV (0.8%), where the percentages are of those energies' mean size.", "method": "Plane-wave PAW DFT. rev-vdW-DF2 made the structures and vibrations, from starts that learned potentials proposed, and r²SCAN+rVV10, optB88-vdW and RPBE are single points on those structures. optB88-vdW is close kin to rev-vdW-DF2, so their agreement shows little, and RPBE has no dispersion, so it binds large fragments too weakly. A star marks what is adsorbed. Each fragment is alone in its cell on a clean face, where a film that grows is crowded and rough. Energies are electronic, with no zero-point energy unless they say so. The slab is W64, with its lowest 32 atoms held, in a cell of 1.14 nm² by 25 Å, with a dipole correction. Its k-mesh is 3×3 for structures and 3×3 for energies, which are extrapolated from a Gaussian smearing of 0.2 eV. Each energy had a search for lower electronic states. rev-vdW-DF2's also tested for a magnet, and the other methods have spin only where it found one. Free molecules and solids were relaxed in rev-vdW-DF2 too, in cells and meshes of their own, and each method has one cutoff for them and the slab. Atoms count as bonded within 1.22 times the sum of their covalent radii plus 0.1 Å, and hollows of different stacking aren't told apart. Wavenumbers are with the slab held still, so by the reduced mass the stretch of a bond to one of its atoms is too low, by up to about half where that atom is much the lighter.", "search": "The learned potential PET-MAD relaxed 112 starts, which were made by docking it at random sites. It then tried 64 changes to the lowest. Another learned potential relaxed 144 more starts. DFT relaxed 5 of the proposed structures.", "known_errors": ["Against 9 binding energies of H, O and small molecules on Ru, Rh and Ir, derived from measurements, the mean absolute error was 0.33 eV (29% of the mean size) in rev-vdW-DF2, 0.49 (43%) in r²SCAN+rVV10, 0.33 (29%) in optB88-vdW and 0.29 (25%) in RPBE. In rev-vdW-DF2, all of them were too strong. RPBE's error is mostly that of NH₃ and two alkanes, which it binds too weakly or not at all. In rev-vdW-DF2, 7 differences between them of over 0.2 eV (0.61 on average) were 25% off, and 100% had the right sign. So rev-vdW-DF2 missed our pass mark (0.2 eV and 25%, with differences under 50% off and 85% right in sign). Trends between faces are barely tested. No measured case had a halogen, a precursor or a large ligand, or was on Mo or a compound.", "In all 26 whole reactions that were checked against tabulated enthalpies (of metal halides, carbonyls and RuO₄), all four methods put the way from the gaseous precursor to the film too far uphill, by a mean 1.6 to 1.9 eV a molecule (47% to 57% of the mean size). Their spread doesn't show this error, and how it's shared among the steps is unknown.", "A random 75 early fragments were searched again, about three times as hard and from another seed. In rev-vdW-DF2 that found a state over 0.1 eV lower (3% of a mean formation energy) in 6 of them, by at most 0.8 eV. The larger ones among them had had about 50 to 65 starts on PET-MAD, where later ones have 112."], "first_starts_that_became_something_else_on_PET-MAD": {"W(CH3)2* + CH3*": 11, "W(CH3)2(CH)* + 2 H*": 2}, "formation_energy_eV": {"reaction": "W(solid) + 3 CH4(g) → W(CH3)3* + 1.5 H2(g)", "rev-vdW-DF2": 1.56, "r²SCAN+rVV10": 1.41, "optB88-vdW": 1.53, "RPBE": 2.66, "range": "1.25 eV, 70% of their mean size (0.15 eV without RPBE)", "signs": "agree"}, "in_rev-vdW-DF2": {"bonded": "W to 4 W; C to 1 W (×2); H to 1 W (×2)", "bonds_to_the_slab_Å": {"W1–W(s)": [2.49, 2.68, 2.86, 2.86], "C6–W(s)": [2.37], "H9–W(s)": [2.04], "C10–W(s)": [2.37], "H13–W(s)": [2.04]}, "own_bonds_Å": {"W1–C2": 2.2, "W1–C6": 2.23, "C6–H9": 1.16, "W1–C10": 2.23, "C10–H13": 1.16}, "bader_charge_e": -0.49, "bader_charges_e": {"W1": 0.89, "C2": -0.36, "C6": -0.51, "C10": -0.51}, "work_function_eV": {"clean": 5.02, "with_it": 4.74}, "d_band_centre_of_the_bonded_atoms_when_clean_eV": 0.0, "largest_move_of_a_slab_atom_Å": 0.19, "wavenumbers_cm-1": "55 83 101 105 141 144 174 191 329 334 346 376 427 440 478 536 566 566 676 684 685 1136 1228 1229 1275 1280 1369 1397 1405 1415 2298 2302 2894 2914 2916 2981 3008 3019 3023", "poses_and_their_eV_above_it_on_the_structures_mesh": [["W to 4 W; C to 1 W (×2); H to 1 W (×2)", 0.0], ["W to 3 W; C to 1 W (×2); H to 1 W (×2)", 0.43], ["W to 3 W; C to 2 W; H to 1 W (×2); C to 1 W", 0.5]], "structure_Å": "W1 0.00 0.00 1.99; C2 0.58 0.81 3.95; H3 1.67 0.82 4.10; H4 0.21 1.84 4.10; H5 0.13 0.18 4.74; C6 -1.90 1.04 2.55; H7 -1.69 1.95 3.13; H8 -2.31 0.25 3.21; H9 -2.87 1.31 1.97; C10 1.61 -1.44 2.55; H11 2.40 -0.95 3.13; H12 1.01 -2.09 3.21; H13 2.19 -2.26 1.97; W(s) 1.69 -1.43 0.18; W(s) 0.86 1.22 0.00; W(s) -1.04 -1.47 0.01; W(s) -1.91 1.11 0.18"}, "run_times": ["a search for a fragment's poses with the learned potential PET-MAD (77 atoms): 521 s on 16 vCPUs (Intel Xeon).", "relaxations with a learned potential, and not DFT (77 atoms): 21 s on one shared H100.", "rev-vdW-DF2 relaxation of a slab, 6 runs (64 to 77 atoms): 78 to 700 s each on 16 vCPUs (AMD EPYC, Intel Xeon).", "rev-vdW-DF2 single point on a slab, with a search for lower electronic states, 3 runs (64 to 77 atoms): 122 to 1,585 s each on 16 vCPUs (AMD EPYC, Intel Xeon).", "r²SCAN+rVV10 single point on a slab, with a search for lower electronic states, 2 runs (64 to 77 atoms): 151 to 489 s each on 16 vCPUs (AMD EPYC, Intel Xeon).", "optB88-vdW single point on a slab, with a search for lower electronic states, 2 runs (64 to 77 atoms): 45 to 71 s each on 16 vCPUs (AMD EPYC).", "RPBE single point on a slab, with a search for lower electronic states, 2 runs (64 to 77 atoms): 29 to 105 s each on 16 vCPUs (AMD EPYC, Intel Xeon).", "rev-vdW-DF2 force constants of an adsorbate by finite differences in the DFT code, 3 runs (77 atoms): 795 to 2,877 s each on 16 vCPUs (AMD EPYC, Intel Xeon)."]}